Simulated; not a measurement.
{"material": "amorphous GeO₂ on monolayer WS₂", "family": "amorphous insulators on monolayer channels", "design": {"channel": "WS2", "host": "Ge", "guest": null, "share": 0.3, "nitrogen": 0}, "what": "one periodic stack of amorphous GeO₂ and monolayer WS₂, with two interfaces", "formula": "W12Ge42H8O88S24", "method": "A stack is periodic, with one perfect trigonal prismatic sheet of 12 formula units between the two faces of a film of the insulator. The film was melted and quenched alone by the learned potential PET-MAD, with every mass set to 25 u, and four hydrogens on each face, which extra anions balance (two H₂O in an oxide). Restraints kept it within 21 Å, the anions apart, and each hydrogen on an anion near its face. That potential, with D3's dispersion, laid the sheet on the film and set the stack's height. Then r²SCAN+rVV10 relaxed its atoms for up to about eight steps at Γ, and r²SCAN at one other k-point lined up the sheet and the film's middle by the potentials at their atoms. The insulator's edges are medians over 6 cells of the glass alone, which PET-MAD quenched and r²SCAN relaxed. They are from PBE0 with 1/ε∞ of exact exchange, in one snapshot of PET-MAD's zero-point and 300 K vibrations. The sheet is cut from the 2H crystal, as r²SCAN+rVV10 relaxes that. Its edges are the free sheet's in HSE06, each moved as spin–orbit coupling moves r²SCAN's. The code is our DFT code, but for the crystal, the spin–orbit shifts and the glass's ε∞, which are VASP's.", "check_against_measurements": {"summary": "This method failed its check, against 20 barriers for holes by photoemission on MoS₂ and WS₂ of one or more layers. A change of insulator was 1.31 eV off (root mean square), where 0.5 was allowed and predicting no change gives 1.28. The values were 1.0 eV off, and the worst, one each of TiO₂ and ZnO, 2.5 eV. Three changes of channel on silica were 0.95 eV off, against 0.57. Six conduction edges by internal photoemission were from 0.4 eV too low to 1.4 eV too high. These figures are from before hydrogen was tethered to the anions in the melt. The channel's gap, which the barrier for electrons subtracts, is unchecked, as are the density, the permittivity and the bonds.", "properties": {}}, "caveats": ["The barriers rest on the dipoles of the film's faces, which the potential and the assumed amount of hydrogen set, and the standard errors leave that out. The potential feels no long-range field, and nothing keeps a film unpolarised. So a stack's barriers are for the film's middle, between faces whose own can differ by 2 eV. An insulator that is grown on a sheet may meet it quite differently, and its screening of the sheet's gap isn't included.", "A stack has a gap if r²SCAN gives it over 0.3 eV at its one k-point. The others are averaged in, and the mean is unsound if they are the majority.", "By our own rule, a cell is partly crystallised if its cations' strongest Bragg peak is over half a perfect crystal's. Glassy ones have 0.15 to 0.4 of it, and some lie between.", "The hybrid's gaps of these glasses can miss those of real films by about 2 eV either way. Silica's is 9.9 eV against a measured 8.9 (Afanas'ev and Stesmans, 2000).", "The quick quench leaves defects in some films, such as molecules of water, or silicon with under four anions."], "this_stack": {"electron_barrier_ev": 0.858, "hole_barrier_ev": 3.698, "r2scan_gap_at_one_k_point_ev": 1.823}, "mean_of_all_stacks": {"electron_barrier_ev": 0.341, "hole_barrier_ev": 4.214, "percent_with_a_gap": 100.0}, "partly_crystallised": false, "strongest_bragg_peak_of_the_cations": 0.252, "closest_pair_across_without_hydrogen": {"atoms": "S–O", "angstrom": 3.1}, "hydrogens_on_no_anion": 0, "quench_ps": 15.0, "structure_from_learned_potential": {"lattice_angstrom": [[10.97, 0.0, 0.0], [-5.485, 9.5, 0.0], [0.0, 0.0, 28.218]], "sites_fractional": [["W", 0.1731, 0.6817, 0.0512], ["S", 0.8397, 0.3488, 0.9964], ["S", 0.8407, 0.3485, 0.1074], ["W", 0.3404, 0.0152, 0.0513], ["S", 0.0063, 0.6818, 0.9968], ["S", 0.0078, 0.6828, 0.1072], ["W", 0.1737, 0.1827, 0.0514], ["S", 0.8396, 0.8475, 0.9966], ["S", 0.8407, 0.8491, 0.1075], ["W", 0.3404, 0.5155, 0.0519], ["S", 0.0067, 0.1814, 0.9961], ["S", 0.0075, 0.1824, 0.1069], ["W", 0.5066, 0.8486, 0.0519], ["S", 0.174, 0.5151, 0.9961], ["S", 0.1734, 0.5158, 0.1067], ["W", 0.5067, 0.3478, 0.0523], ["S", 0.1731, 0.015, 0.9962], ["S", 0.1744, 0.0166, 0.1064], ["W", 0.6737, 0.6828, 0.0524], ["S", 0.3419, 0.3496, 0.9966], ["S", 0.3398, 0.3487, 0.1071], ["W", 0.8404, 0.015, 0.0519], ["S", 0.5073, 0.6826, 0.997], ["S", 0.5064, 0.6826, 0.1074], ["W", 0.6739, 0.1817, 0.052], ["S", 0.3408, 0.8487, 0.9959], ["S", 0.338, 0.848, 0.106], ["W", 0.841, 0.515, 0.0523], ["S", 0.5074, 0.1821, 0.9967], ["S", 0.5061, 0.1807, 0.1073], ["W", 0.0065, 0.8485, 0.0519], ["S", 0.6741, 0.5154, 0.9979], ["S", 0.6737, 0.5154, 0.1076], ["W", 0.0064, 0.348, 0.0515], ["S", 0.6736, 0.0147, 0.9966], ["S", 0.6733, 0.0151, 0.1072], ["O", 0.6593, 0.4184, 0.7324], ["O", 0.6871, 0.7316, 0.4953], ["O", 0.1914, 0.691, 0.7499], ["Ge", 0.4738, 0.7734, 0.5434], ["O", 0.9243, 0.8945, 0.5621], ["Ge", 0.5347, 0.0021, 0.6948], ["O", 0.4747, 0.4622, 0.6792], ["O", 0.4619, 0.6548, 0.2279], ["Ge", 0.6407, 0.5529, 0.7044], ["Ge", 0.8746, 0.5695, 0.6356], ["Ge", 0.0603, 0.3546, 0.5408], ["O", 0.2395, 0.7222, 0.3579], ["O", 0.6438, 0.2617, 0.4111], ["O", 0.9487, 0.7483, 0.4886], ["Ge", 0.6304, 0.6963, 0.3409], ["Ge", 0.1853, 0.9862, 0.6851], ["O", 0.2771, 0.2468, 0.8849], ["O", 0.2099, 0.3398, 0.5265], ["Ge", 0.7609, 0.0277, 0.8447], ["O", 0.4565, 0.9989, 0.3757], ["O", 0.2335, 0.9629, 0.5728], ["O", 0.0018, 0.7019, 0.5999], ["O", 0.4425, 0.4842, 0.4712], ["Ge", 0.7223, 0.4045, 0.4512], ["Ge", 0.8303, 0.039, 0.3302], ["Ge", 0.3385, 0.9148, 0.6077], ["O", 0.0412, 0.4183, 0.3501], ["O", 0.3005, 0.1631, 0.6965], ["Ge", 0.421, 0.2276, 0.8699], ["O", 0.5008, 0.2416, 0.6262], ["O", 0.0525, 0.3829, 0.6013], ["O", 0.369, 0.8552, 0.8193], ["O", 0.2239, 0.1216, 0.3054], ["Ge", 0.1172, 0.3752, 0.398], ["Ge", 0.9115, 0.3451, 0.8114], ["O", 0.1535, 0.7617, 0.8891], ["O", 0.3413, 0.7822, 0.5754], ["O", 0.4585, 0.5792, 0.3226], ["Ge", 0.1193, 0.5812, 0.3228], ["O", 0.6917, 0.9375, 0.2201], ["O", 0.5095, 0.9947, 0.6336], ["O", 0.0037, 0.4044, 0.7592], ["Ge", 0.0545, 0.8801, 0.5929], ["Ge", 0.6345, 0.1077, 0.3922], ["O", 0.8866, 0.2137, 0.5272], ["O", 0.731, 0.1213, 0.3393], ["Ge", 0.3594, 0.8341, 0.7571], ["O", 0.1197, 0.9563, 0.2151], ["O", 0.061, 0.9746, 0.6436], ["O", 0.1689, 0.9669, 0.8246], ["O", 0.8052, 0.9356, 0.7001], ["O", 0.6135, 0.7233, 0.4006], ["O", 0.7746, 0.6355, 0.6628], ["O", 0.6989, 0.0431, 0.4369], ["O", 0.2718, 0.9039, 0.2867], ["O", 0.2557, 0.3614, 0.2655], ["Ge", 0.3912, 0.295, 0.6521], ["Ge", 0.1347, 0.3513, 0.6487], ["O", 0.975, 0.1358, 0.2917], ["O", 0.488, 0.8305, 0.7198], ["O", 0.9737, 0.682, 0.8073], ["O", 0.9083, 0.0273, 0.3822], ["O", 0.6098, 0.1602, 0.5572], ["O", 0.8176, 0.937, 0.8824], ["O", 0.2036, 0.5019, 0.6848], ["O", 0.688, 0.5307, 0.424], ["Ge", 0.6329, 0.3722, 0.7912], ["O", 0.5664, 0.3537, 0.9031], ["O", 0.9759, 0.5978, 0.3042], ["O", 0.6401, 0.9263, 0.5424], ["O", 0.9791, 0.8453, 0.296], ["O", 0.7406, 0.86, 0.3105], ["Ge", 0.1546, 0.2348, 0.3088], ["Ge", 0.9067, 0.6852, 0.3351], ["O", 0.4601, 0.2511, 0.8091], ["Ge", 0.0283, 0.8535, 0.7877], ["O", 0.7718, 0.4252, 0.6002], ["O", 0.414, 0.0095, 0.7357], ["O", 0.9058, 0.4952, 0.4373], ["O", 0.0822, 0.876, 0.7302], ["Ge", 0.5161, 0.8357, 0.2368], ["O", 0.1962, 0.294, 0.3669], ["Ge", 0.0888, 0.5376, 0.7169], ["O", 0.1002, 0.5147, 0.5131], ["Ge", 0.2283, 0.6238, 0.4721], ["O", 0.0098, 0.2193, 0.6862], ["O", 0.7287, 0.6135, 0.3256], ["O", 0.9811, 0.7574, 0.3887], ["O", 0.2416, 0.5265, 0.4246], ["O", 0.733, 0.2965, 0.809], ["O", 0.9089, 0.1901, 0.8281], ["O", 0.68, 0.3924, 0.5094], ["O", 0.6198, 0.6396, 0.9057], ["O", 0.4205, 0.8943, 0.2041], ["O", 0.8084, 0.0856, 0.6147], ["O", 0.6484, 0.048, 0.8828], ["Ge", 0.8361, 0.0952, 0.675], ["O", 0.4736, 0.3701, 0.5609], ["Ge", 0.3514, 0.5442, 0.2726], ["Ge", 0.876, 0.0838, 0.437], ["O", 0.2535, 0.3077, 0.6244], ["O", 0.9556, 0.5308, 0.6821], ["Ge", 0.7326, 0.1042, 0.5629], ["O", 0.3906, 0.0579, 0.8864], ["O", 0.6464, 0.6753, 0.7454], ["O", 0.1725, 0.7373, 0.4508], ["O", 0.9308, 0.0043, 0.4768], ["O", 0.997, 0.4704, 0.857], ["O", 0.9887, 0.2668, 0.4379], ["O", 0.2173, 0.5887, 0.2731], ["Ge", 0.996, 0.6791, 0.4424], ["O", 0.6781, 0.5267, 0.8229], ["O", 0.4057, 0.7351, 0.4852], ["Ge", 0.6022, 0.6129, 0.4489], ["Ge", 0.9955, 0.6275, 0.8637], ["Ge", 0.3708, 0.8762, 0.3314], ["O", 0.8563, 0.5972, 0.902], ["O", 0.4917, 0.8522, 0.2982], ["Ge", 0.8669, 0.8426, 0.5049], ["Ge", 0.7475, 0.8556, 0.755], ["O", 0.7113, 0.1278, 0.7038], ["O", 0.2441, 0.874, 0.6615], ["Ge", 0.395, 0.4519, 0.5322], ["Ge", 0.2711, 0.9076, 0.8543], ["Ge", 0.6791, 0.5296, 0.8846], ["O", 0.4529, 0.6117, 0.5633], ["Ge", 0.1594, 0.9671, 0.2749], ["O", 0.6742, 0.928, 0.7937], ["O", 0.8924, 0.89, 0.793], ["Ge", 0.6084, 0.3212, 0.5702], ["H", 0.1924, 0.0259, 0.1948], ["H", 0.6973, 0.9846, 0.1903], ["H", 0.3349, 0.8718, 0.2208], ["H", 0.9037, 0.868, 0.2899], ["H", 0.5756, 0.0601, 0.8682], ["H", 0.8851, 0.9238, 0.8645], ["H", 0.6839, 0.7385, 0.898], ["H", 0.2183, 0.2339, 0.8578]]}, "structure_after_r2scan": {"lattice_angstrom": [[10.97, 0.0, 0.0], [-5.485, 9.5, 0.0], [0.0, 0.0, 28.218]], "sites_fractional": [["W", 0.174, 0.6755, 0.0555], ["S", 0.8409, 0.3429, 0.9999], ["S", 0.8411, 0.3424, 0.1113], ["W", 0.341, 0.0089, 0.0558], ["S", 0.0075, 0.6758, 0.0002], ["S", 0.008, 0.6758, 0.1115], ["W", 0.1745, 0.1766, 0.0558], ["S", 0.8409, 0.8424, 0.0], ["S", 0.8408, 0.8427, 0.1115], ["W", 0.3412, 0.5094, 0.0558], ["S", 0.0079, 0.1758, 1.0], ["S", 0.0075, 0.1761, 0.1113], ["W", 0.5073, 0.8424, 0.0557], ["S", 0.1744, 0.509, 0.9999], ["S", 0.1741, 0.509, 0.1113], ["W", 0.5073, 0.3423, 0.0559], ["S", 0.1741, 0.0092, 0.0002], ["S", 0.1741, 0.0093, 0.1113], ["W", 0.6742, 0.6762, 0.0558], ["S", 0.3413, 0.3429, 0.0001], ["S", 0.341, 0.343, 0.1115], ["W", 0.8412, 0.0093, 0.0557], ["S", 0.5075, 0.6762, 0.0002], ["S", 0.5077, 0.6761, 0.1114], ["W", 0.6743, 0.1762, 0.0556], ["S", 0.3408, 0.8426, 0.9999], ["S", 0.3401, 0.8413, 0.1109], ["W", 0.8412, 0.5093, 0.0559], ["S", 0.507, 0.1755, 0.0003], ["S", 0.5077, 0.1757, 0.1114], ["W", 0.0071, 0.842, 0.0559], ["S", 0.6744, 0.5092, 0.0007], ["S", 0.6742, 0.5093, 0.1115], ["W", 0.0075, 0.3424, 0.0556], ["S", 0.6744, 0.0092, 0.0], ["S", 0.6742, 0.0096, 0.1112], ["O", 0.6364, 0.3906, 0.7312], ["O", 0.699, 0.7421, 0.4958], ["O", 0.1981, 0.6709, 0.7516], ["Ge", 0.482, 0.7881, 0.5397], ["O", 0.9285, 0.9065, 0.5652], ["Ge", 0.538, 0.9953, 0.6909], ["O", 0.49, 0.4498, 0.6654], ["O", 0.4577, 0.7032, 0.229], ["Ge", 0.6354, 0.5321, 0.7022], ["Ge", 0.8782, 0.5646, 0.6358], ["Ge", 0.0742, 0.3579, 0.5387], ["O", 0.2311, 0.7317, 0.364], ["O", 0.6453, 0.2704, 0.4173], ["O", 0.9614, 0.7568, 0.4946], ["Ge", 0.6241, 0.714, 0.3409], ["Ge", 0.2016, 0.9801, 0.686], ["O", 0.2671, 0.2433, 0.8817], ["O", 0.2247, 0.3451, 0.525], ["Ge", 0.7644, 0.0081, 0.8369], ["O", 0.461, 0.9934, 0.3924], ["O", 0.2241, 0.9737, 0.5737], ["O", 0.9841, 0.6938, 0.595], ["O", 0.4564, 0.4912, 0.4738], ["Ge", 0.7307, 0.4205, 0.453], ["Ge", 0.8239, 0.0553, 0.3306], ["Ge", 0.3552, 0.9453, 0.6024], ["O", 0.0491, 0.4299, 0.3485], ["O", 0.3039, 0.1621, 0.6902], ["Ge", 0.4081, 0.2158, 0.8714], ["O", 0.4715, 0.1981, 0.6126], ["O", 0.0611, 0.3851, 0.599], ["O", 0.3618, 0.8772, 0.8145], ["O", 0.1999, 0.1469, 0.2713], ["Ge", 0.1319, 0.3811, 0.3929], ["Ge", 0.9046, 0.3267, 0.8064], ["O", 0.146, 0.7395, 0.884], ["O", 0.3552, 0.8257, 0.5612], ["O", 0.4549, 0.5982, 0.3197], ["Ge", 0.1144, 0.5984, 0.3261], ["O", 0.6809, 0.9978, 0.2337], ["O", 0.5213, 0.9891, 0.6291], ["O", 0.9841, 0.3873, 0.7522], ["Ge", 0.0501, 0.8763, 0.5965], ["Ge", 0.6399, 0.1165, 0.4002], ["O", 0.9028, 0.2161, 0.5227], ["O", 0.726, 0.1359, 0.345], ["Ge", 0.348, 0.8384, 0.7532], ["O", 0.1352, 0.8867, 0.2244], ["O", 0.0488, 0.9414, 0.6533], ["O", 0.1281, 0.9448, 0.8314], ["O", 0.7741, 0.9113, 0.6877], ["O", 0.6073, 0.7306, 0.4015], ["O", 0.7928, 0.6307, 0.6714], ["O", 0.7187, 0.0621, 0.4429], ["O", 0.2728, 0.9697, 0.3176], ["O", 0.2417, 0.4004, 0.2596], ["Ge", 0.3878, 0.2799, 0.642], ["Ge", 0.1327, 0.3383, 0.6465], ["O", 0.9586, 0.1572, 0.2897], ["O", 0.4789, 0.8266, 0.7184], ["O", 0.9612, 0.6654, 0.8022], ["O", 0.9065, 0.0367, 0.3806], ["O", 0.6262, 0.1691, 0.5492], ["O", 0.8292, 0.9183, 0.8715], ["O", 0.2086, 0.482, 0.6854], ["O", 0.697, 0.5449, 0.4246], ["Ge", 0.62, 0.3472, 0.7907], ["O", 0.5525, 0.345, 0.9037], ["O", 0.9685, 0.6145, 0.3112], ["O", 0.6545, 0.9319, 0.5391], ["O", 0.9822, 0.8735, 0.3052], ["O", 0.7294, 0.877, 0.3106], ["Ge", 0.1435, 0.2559, 0.2972], ["Ge", 0.9053, 0.7074, 0.3421], ["O", 0.4509, 0.2239, 0.8108], ["Ge", 0.0234, 0.8389, 0.7837], ["O", 0.7546, 0.4101, 0.6078], ["O", 0.4173, 0.0147, 0.7281], ["O", 0.9133, 0.5077, 0.4394], ["O", 0.1467, 0.8844, 0.739], ["Ge", 0.5035, 0.8792, 0.2437], ["O", 0.1973, 0.2953, 0.3566], ["Ge", 0.0962, 0.5263, 0.7154], ["O", 0.1154, 0.5173, 0.5103], ["Ge", 0.2418, 0.627, 0.4688], ["O", 0.0089, 0.2014, 0.6828], ["O", 0.7299, 0.6375, 0.3283], ["O", 0.9844, 0.7743, 0.3956], ["O", 0.2565, 0.5328, 0.4201], ["O", 0.7256, 0.2756, 0.8055], ["O", 0.9086, 0.1741, 0.8217], ["O", 0.6923, 0.415, 0.5119], ["O", 0.6248, 0.636, 0.9027], ["O", 0.4054, 0.9417, 0.2152], ["O", 0.8238, 0.1024, 0.6101], ["O", 0.6428, 0.0202, 0.873], ["Ge", 0.8331, 0.0862, 0.6706], ["O", 0.4906, 0.3922, 0.5661], ["Ge", 0.3462, 0.5806, 0.271], ["Ge", 0.8925, 0.0948, 0.4378], ["O", 0.2462, 0.2934, 0.6186], ["O", 0.9855, 0.5366, 0.6739], ["Ge", 0.7454, 0.1101, 0.5581], ["O", 0.3628, 0.0432, 0.8905], ["O", 0.6256, 0.6539, 0.7398], ["O", 0.1834, 0.7439, 0.4537], ["O", 0.9479, 0.0069, 0.4741], ["O", 0.9925, 0.455, 0.8505], ["O", 0.0145, 0.2757, 0.4361], ["O", 0.2151, 0.6292, 0.275], ["Ge", 0.0076, 0.6915, 0.4469], ["O", 0.6672, 0.5044, 0.8209], ["O", 0.4208, 0.7354, 0.4809], ["Ge", 0.6091, 0.626, 0.4494], ["Ge", 0.9867, 0.6094, 0.8585], ["Ge", 0.3646, 0.8948, 0.3442], ["O", 0.8501, 0.5762, 0.8982], ["O", 0.4781, 0.8761, 0.3057], ["Ge", 0.8779, 0.8527, 0.5074], ["Ge", 0.7343, 0.8356, 0.7441], ["O", 0.7144, 0.1227, 0.7011], ["O", 0.2554, 0.8737, 0.6552], ["Ge", 0.4065, 0.4653, 0.5344], ["Ge", 0.252, 0.9001, 0.8546], ["Ge", 0.6726, 0.5162, 0.8828], ["O", 0.4499, 0.6251, 0.5637], ["Ge", 0.1596, 0.9761, 0.2776], ["O", 0.6744, 0.9108, 0.7863], ["O", 0.8982, 0.8838, 0.772], ["Ge", 0.6126, 0.3205, 0.5676], ["H", 0.1477, 0.9443, 0.1964], ["H", 0.6957, 0.0424, 0.203], ["H", 0.305, 0.8743, 0.2151], ["H", 0.9038, 0.8821, 0.2919], ["H", 0.5634, 0.0097, 0.8547], ["H", 0.9197, 0.9412, 0.8582], ["H", 0.6934, 0.7324, 0.8934], ["H", 0.1854, 0.1776, 0.8637]]}, "definitions": "The barrier for holes is the channel's valence edge less the insulator's, and that for electrons is the insulator's conduction edge less the channel's. By our own rule, the glass's valence edge passes over one filled level for every 20 anions, which in oxides usually puts it 0.2 to 0.7 eV under the highest, and with nitrogen can put it further. Its conduction edge passes over up to as many empty levels that are spread over fewer than ten atoms.", "run_times": ["r²SCAN and HSE06 on the channel in our DFT code, 2 runs (3 to 12 atoms): 22 to 28 s each on 16 vCPUs (AMD EPYC, Intel Xeon).", "melt, quench and vibrations of the glass with PET-MAD, 6 runs (114 atoms): 2,234 to 2,953 s each on 4 vCPUs (AMD EPYC).", "r²SCAN relaxation of the glass in our DFT code, 6 runs (114 atoms): 148 to 634 s each on 16 vCPUs (AMD EPYC, Intel Xeon).", "levels of the glass in our DFT code, once with HSE06 and twice with dielectric-dependent PBE0, 6 runs (114 atoms): 408 to 4,064 s each on 16 vCPUs (AMD EPYC, Intel Xeon).", "melt and quench of the film with PET-MAD, 16 runs (138 atoms): 2,166 to 3,931 s each on 4 vCPUs (AMD EPYC).", "relaxation of the sheet on the film with PET-MAD and D3, 16 runs (174 atoms): 243 to 944 s each on 4 vCPUs (AMD EPYC, Intel Xeon).", "r²SCAN+rVV10 relaxation of the stack in our DFT code, 16 runs (174 atoms): 64 to 378 s each on 16 vCPUs (AMD EPYC, Intel Xeon)."]}